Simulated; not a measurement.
{"formula": "AgRhS2", "space_group": "R-3m", "property": "electronic permittivity and Born charges", "method": {"name": "HSE06 perturbation theory, with the ions held, on the structure from r²SCAN", "program": "dft", "known_error": "In our tests of HSE06 on 19 crystals without moments, the electronic permittivity was typically 2% from the measured one, and at worst 35% too low."}, "notes": ["The indices and the reflectance, at normal incidence, hold well below the gap and above the vibrations, and the polarisability is by Clausius and Mossotti's relation. A single permittivity is a mean over directions, and the single index and the reflectance follow from the mean electronic permittivity. The principal indices are listed lowest first, and the birefringence is their spread.", "Tensors have x along a and y in the plane of a and b, and a Born tensor is that of the atom at its site's listed position, with a row for each direction of the field.", "The structure's stability wasn't tested in HSE06.", "The remaining notes are on the crystal's structure and ground state.", "r²SCAN puts Cu's and Ag's filled d levels too high, so such a compound's gap is typically 0.6 to 1.1 eV too narrow, and can close."], "caution": "Some of these results are doubtful; see the notes after them.", "structure": {"cell": {"a": 3.534, "c": 21.439}, "sites": [["Ag", "3a", 0, 0, 0], ["Rh", "3b", 0, 0, 0.5], ["S", "6c", 0, 0, 0.1107]], "relaxed_in": "r²SCAN", "starting_structure": "a calculated one from the Open Quantum Materials Database"}, "values": {"electronic_permittivity": 9.53, "refractive_index": 3.09, "principal_refractive_indices": [2.948, 3.154, 3.154], "birefringence": 0.206, "reflectance_below_the_gap": 0.261, "electronic_polarisability_Å3_per_formula_unit": 13.7, "electronic_permittivity_tensor": [[9.95, 0, 0], [0, 9.95, 0], [0, 0, 8.69]], "born_charges_e": [{"site": "Ag", "mean": 0.5, "tensor": [[0.18, 0, 0], [0, 0.18, 0], [0, 0, 1.15]]}, {"site": "Rh", "mean": 0.86, "tensor": [[1.53, 0, 0], [0, 1.53, 0], [0, 0, -0.48]]}, {"site": "S", "mean": -0.68, "tensor": [[-0.85, 0, 0], [0, -0.85, 0], [0, 0, -0.34]]}]}, "ground_state": {"method": "r²SCAN", "program": "dft", "energy_above_hull_meV_per_atom": 0, "magnetic_order": "none"}, "notes_on_the_results": {"notes": ["Where the gap without exact exchange is narrow or closed, as it is here, HSE06's electronic permittivity can be far off."]}, "run_times": {"this_property": ["HSE06 single point (4 atoms, 100 k-points): 11 s on 16 vCPUs (Intel Xeon).", "HSE06 DFPT permittivity and Born charges with their ground state (4 atoms, 100 k-points, further k-points of its own for the field's response): 37 s on 16 vCPUs (Intel Xeon).", "Together these used 13 vCPU-minutes."]}}